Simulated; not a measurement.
{"formula": "ZrTiCu", "space_group": "P4/mmm", "property": "optical response and colour of a metal", "method": {"name": "r²SCAN", "program": "dft", "known_error": "In our tests on 21 metals, its reflectance near 633 nm missed the measured one by 4 percentage points in the median, but by 19 to 28 in copper, TiN and AuAl₂, and in an earlier test by 38 in VN."}, "notes": ["The spectrum is that of independent particles, without local fields or spin–orbit coupling. The free electrons' damping isn't calculated, but taken as 0.1 eV. The transitions between bands are smeared by 0.1 eV, and their lifetimes, which would smooth peaks and dips, are left out.", "A reflectance is a flat surface's at normal incidence, and the colour is that of its mirror reflection in daylight. They and ε are means over polarisations. The film is free-standing and has that mean ε, and the sunlight is AM1.5G. The sphere is far smaller than the wavelength, and a value for a range is a mean over photon energy.", "r²SCAN puts the filled d bands of Cu too high, so any transitions from them begin too low, in a true metal by some tenths of an eV.", "The lowest plasmon is taken as the first energy at which ε₁ rises through zero with an ε₂ under 2, or under 5 if that zero is sharp. The strongest peak of energy loss can lie far higher. Over 8 eV ε₁ often grazes zero, so the plasmon can be many eV wide, and another zero could have counted. Its energy hasn't been tested against measurement."], "caution": "The crystal's structure or ground state is in some doubt; see the notes after the results.", "values": {"unscreened_plasma_energy_of_free_electrons_eV": 3.01, "least_unscreened_plasma_energy_over_polarisations_eV": 2.22, "polarisation_of_plasmon_and_onset": "across c", "lowest_plasmon_eV": 14.59, "interband_onset_eV": null, "reflectance_percent": {"450 nm": 61, "550 nm": 62, "633 nm": 62, "650 nm": 63}, "permittivity_at_633_nm": {"ε1": -4.7, "ε2": 27}, "interband_ε2": {"0.5 eV": 71, "0.75 eV": 57, "1 eV": 40, "1.25 eV": 35, "1.5 eV": 36, "2 eV": 26, "3 eV": 10, "5 eV": 8.4}, "plasmonic_quality_−ε1/ε2_at_633_nm": 0.17, "colour_CIELAB": {"L*": 83, "a*": -2, "b*": 1, "C*": 2}, "sunlight_absorbed_by_an_opaque_piece_percent": 38, "daylight_through_a_10_nm_film_percent": 17, "width_of_hyperbolic_range_eV": 0.0, "absorption_of_a_small_sphere_in_water_um2_per_um3": {"400 to 700 nm": 15, "700 to 1350 nm": 3.8}, "mean_interband_ε2_from_800_to_2500_nm": 47}, "structure": {"cell": {"a": 3.093, "c": 10.81}, "sites": [["Zr", "2g", 0, 0, 0.3308], ["Ti", "2h", 0.5, 0.5, 0.145], ["Cu", "1a", 0, 0, 0], ["Cu", "1d", 0.5, 0.5, 0.5]], "relaxed_in": "r²SCAN", "starting_structure": "a calculated one from the Open Quantum Materials Database"}, "ground_state": {"method": "r²SCAN", "program": "dft", "energy_above_hull_meV_per_atom": 32, "magnetic_order": "none"}, "notes_on_the_results": {"notes": ["The free electrons' plasma energy is 3.01 eV (3.3 across c and 2.2 along c). The plasmon is given for light polarised across c, where the crystal conducts best. That polarisation's ε₁ first rises through zero at 0.73 eV, but with an ε₂ of 48 that is too damped to count as a plasmon. The lowest zero that is sharp, or has little loss, is the plasmon at 14.59 eV.", "Up to 8 eV, the mean ε₂ of the transitions between bands has local peaks of 13 at 4.1 eV and 5.8 at 6.5 eV. For light polarised across c, the ε₂ of the transitions between bands is already over 1 at 0.3 eV, the lowest energy that is looked at, so no onset is given. A clear window, in which it stays under 1 just above the plasmon, is looked for only where the plasmon lies under 5 eV.", "At 633 nm, depending on the polarisation, it reflects 61% across c and 66% along c, a contrast of 5 points.", "Between 0.5 and 5 eV, a small sphere of it in water absorbs with its most prominent peak at 3.28 eV, where its cross-section for each volume is 37 μm² per μm³ and ε is −1.6 + 7.7i. By 5 eV that cross-section has risen further, to 63. The sphere's plasmon needs ε₁ near −3.5 and a small ε₂.", "From 0.73 eV to 1.20 eV, ε₁ is negative for one polarisation and positive for another, and that is the widest of several such stretches. But to count as hyperbolic it has to be larger in size than ε₂ in both, and no such range is 0.05 eV wide. Within that stretch it comes nearest at 1.06 eV, where ε is 5.3 + 36i across c and −6.3 + 42i along c.", "The remaining notes are on the crystal's structure and ground state.", "Another structure of this formula, one from OQMD in space group P4/nmm, lies 22 meV per atom below the crystal."]}, "run_times": {"this_property": ["r²SCAN single point with independent-particle optics (6 atoms, 588 k-points, 147-point k-mesh for the optics, 96 bands, k·p interpolation between the k-points): 43 s on 4 vCPUs (Intel Xeon)."]}}